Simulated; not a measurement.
{"formula": "Ba2ScNpO6", "space_group": "Fm-3m", "property": "refractive index and optical absorption", "method": {"name": "r²SCAN by independent particles, moved to HSE06's gap, without excitons, local fields, phonons or spin–orbit coupling", "program": "dft", "known_error": "We have no test on magnets, and in our tests on 54 other crystals with direct gaps over 1.2 eV, it missed the refractive index measured below the gap by 3% on average."}, "notes": ["Spin–orbit coupling, which is left out, splits a partly filled f shell, and may change the gap and this spectrum markedly.", "The onsets share the error of HSE06's gap. We have no test on such magnets, and in our tests on four magnetic dioxides of actinides HSE06 missed the measured gap by 0.3 eV on average.", "The remaining notes are on the crystal's structure and ground state.", "A partly filled 5f shell has several states in r²SCAN, and a calculation can end in one that is up to 0.1 eV per atom above the lowest, with another gap and another ranking of the magnetic orders.", "The ground state's moments on neptunium are the spins alone, without the orbital moments that spin–orbit coupling brings. The real moments on neptunium, and their order, may be quite different, or they may vanish.", "r²SCAN puts the filled 5f levels of neptunium too high and the empty ones too low, so the real gap may be much wider than r²SCAN's, as it was by 1.5 to 2 eV in our tests of three dioxides.", "With spin–orbit coupling a gap in r²SCAN is usually too narrow, so it needn't be nearer the real one than the gap without.", "r²SCAN can choose the wrong magnetic order, or give one to a crystal that really has none."], "caution": "Some of these results are doubtful; see the notes after them.", "structure": {"cell": {"a": 8.487}, "sites": [["Ba", "8c", 0.25, 0.25, 0.25], ["Sc", "4a", 0, 0, 0], ["Np", "4b", 0.5, 0.5, 0.5], ["O", "24e", 0.2484, 0, 0]], "relaxed_in": "r²SCAN", "starting_structure": "a guess, made by putting other elements into another crystal's structure, and relaxing or resizing it with learned potentials"}, "values": {"refractive_index_at_long_wavelengths": 2.02, "electronic_permittivity": 4.09, "refractive_index_at_589_nm": 2.06, "abbe_number": 31, "onset_of_direct_absorption_at_1_per_μm_eV": 3.42, "onset_above_band_gap_eV": 0.46, "onset_of_direct_absorption_at_10_per_μm_eV": 3.55, "direct_absorption_at_589_nm_per_μm": 0, "efficiency_of_an_ideal_solar_cell_0.5_μm_thick_by_direct_absorption_percent": 1.4}, "ground_state": {"method": "r²SCAN", "program": "dft", "energy_above_hull_meV_per_atom": 0, "magnetic_order": "antiferromagnetic"}, "notes_on_the_results": {"notes": ["Every transition is moved up by 1.96 eV, which makes the least direct gap 2.97 eV, as in HSE06. That is also its band gap, to within 0.02 eV.", "The transition across r²SCAN's least direct gap is forbidden or nearly so: its Kane energy 2|p|²/m is under 0.01 eV. The first transition at that point whose mean Kane energy is 1 eV or more lies 2.20 eV higher.", "Direct absorption that is under 1 per μm, but can still matter in a thick piece, begins at the least direct gap of 2.97 eV.", "Some polarisation reaches 1 per μm at 3.41 eV, and at 3.57 eV all of them do, a spread of 0.16 eV.", "Up to 10 eV, the mean ε₂, smoothed by 0.1 eV, has 5 peaks, of which the lowest in energy and the most prominent are 0.55 at 3.5 eV, 2.7 at 5.8 eV, 5.7 at 9.1 eV and 5.6 at 9.7 eV.", "Sunlight (AM1.5G) offers 2.1 mA/cm² above the band gap of 2.96 eV, of which a film 500 nm thick on a mirror, with no reflection at its front, absorbs 0.6. With only the radiative loss of a perfect absorber with that gap, a film's efficiency would be 1.4%. That is as uncertain as the absorption near the edge.", "The shift exceeds the gap that it corrects, so the strength of the absorption near the edge is uncertain. Where that absorption is strong, the index is uncertain too, even at long wavelengths. In a magnet one shift for all transitions is crude, and those within an ion's own shell, which colour many such crystals, are missing. Its magnetic order, with its orbitals, has less symmetry than the given structure, and so adds to any difference between polarisations. Domains, or warmth, would average that part out. With Np, spin–orbit coupling could lower the edge by anything from almost nothing to about 1.2 eV, and no value from this spectrum is corrected for that. If p, d or f levels of Np form a band edge, spin–orbit coupling mixes them, which can brighten a weak or forbidden transition, though not one that parity forbids, and can shrink the spread between polarisations. r²SCAN misplaces the f levels of Np, so the transitions from or to them are unreliable.", "The order of its spins splits polarisations that the given structure makes alike, so the spread of the onsets is unsure, and the birefringence may owe something to that order.", "The remaining notes are on the crystal's structure and ground state.", "In its magnetic order, a distortion strains the crystal by up to 0.4% and shifts atoms by up to 0.01 Å, which is averaged out in the structure that is given."]}, "run_times": {"this_property": ["HSE06 single point with band energies, 2 runs (20 atoms, 36 k-points, bands at 3 k-points, spin-polarised): 5.0 to 18 min each on 16 vCPUs (Intel Xeon).", "PBEsol+U single point, 2 runs (20 atoms, 16 k-points, spin-polarised): 22 to 28 s each on 4 vCPUs (Intel Xeon).", "PBEsol+U search for the lowest filling of the orbitals (20 atoms, 16 k-points, spin-polarised, light settings): 5.1 min on 4 vCPUs (Intel Xeon).", "r²SCAN single point with independent-particle optics, 2 runs (20 atoms, 196 k-points, spin-polarised): 52 s (1 k-point for the optics, 81 empty bands) and 31 min (118 empty bands, k·p interpolation between the k-points) on 16 vCPUs (Intel Xeon).", "Together these used 15 vCPU-hours."]}}